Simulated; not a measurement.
{"formula": "C3H6N2O4", "space_group": "P2_1/c", "property": "orbital make-up of the electronic states", "method": {"name": "r²SCAN+rVV10, with Löwdin's projections of the states", "program": "our DFT code", "known_error": "In our tests on 61 crystals, our DFT code and VASP agreed within 0.05 eV on a centre and 1 point on a share nine times in ten, but another choice of orbitals often changes a share by 10 to 60% of itself, and typically moves a centre by 0.1 eV, or by 0.3 for an early metal's d and 0.7 for a metal's p."}, "notes": ["Our DFT code projects the states on free atoms' orbitals, made orthogonal by Löwdin's method, and our own script averages over energy, so counts and shares are approximate.", "A shell's centre is the mean energy of the middle 80% of its filled states, over all its element's atoms, and its marks are the means around their 10% and 90% points. Its count includes its share of the bonds, so a formally empty shell has one too.", "Energies are from the valence-band top, and states are counted down to −12 eV. A shell may have gaps between its marks, so its centre is a mean and needn't be a level. Weight in a distant band can pull a mark far out, and the centre too.", "The shares of the highest filled and the lowest empty state are means over any states that are degenerate with them. Those within 0.3 eV can differ, since a flatter band nearby can outweigh that state.", "The rest of the states lies in shells that aren't named, such as most elements' outer s, or in no orbital, as between the atoms.", "The remaining notes are on the crystal's structure and ground state.", "In a crystal of molecules, the gap in r²SCAN+rVV10 was typically 35 to 45% narrower than by G₀W₀ in our tests."], "caution": "Some of these results are doubtful; see the notes after them.", "structure": {"cell": {"a": 9.84, "b": 5.827, "c": 9.382, "beta": 104.42}, "sites": [["C", "4e", 0.0637, 0.1981, 0.35], ["C", "4e", 0.1741, 0.2012, 0.2646], ["C", "4e", 0.4211, 0.215, 0.3177], ["H", "4e", 0.0399, 0.6993, 0.2265], ["H", "4e", 0.0728, 0.1515, 0.9211], ["H", "4e", 0.0729, 0.0434, 0.4173], ["H", "4e", 0.1701, 0.1445, 0.6982], ["H", "4e", 0.1693, 0.0502, 0.195], ["H", "4e", 0.473, 0.7363, 0.4589], ["O", "4e", 0.2387, 0.6951, 0.4665], ["O", "4e", 0.3038, 0.705, 0.1965], ["O", "4e", 0.3101, 0.1995, 0.3723], ["O", "4e", 0.4211, 0.2119, 0.1887], ["N", "4e", 0.3263, 0.75, 0.0777], ["N", "4e", 0.4618, 0.7372, 0.0634]], "relaxed_in": "r²SCAN+rVV10", "starting_structure": "a measured one from the Crystallography Open Database"}, "values": {"filled_shells": {"C 2p": {"electrons_per_atom": 2.6, "centre_eV": -3.9, "lower_mark_eV": -8.2, "upper_mark_eV": -1.5}, "H 1s": {"electrons_per_atom": 0.7, "centre_eV": -4.52, "lower_mark_eV": -9.8, "upper_mark_eV": -1.1}, "O 2p": {"electrons_per_atom": 4.4, "centre_eV": -2.77, "lower_mark_eV": -7.5, "upper_mark_eV": -0.3}, "N 2p": {"electrons_per_atom": 2.8, "centre_eV": -6.05, "lower_mark_eV": -10.4, "upper_mark_eV": -0.7}}, "shares_within_0.3_eV_of_the_valence_band_top_percent": {"O 2p": 88, "N 2p": 5, "C 2p": 3, "H 1s": 3, "the rest": 1}, "shares_within_0.3_eV_of_the_conduction_band_bottom_percent": {"O 2p": 52, "N 2p": 39, "C 2p": 6, "H 1s": 1, "the rest": 3}, "shares_of_the_highest_filled_state_percent": {"O 2p": 86, "N 2p": 7, "C 2p": 3, "H 1s": 3, "the rest": 1}, "shares_of_the_lowest_empty_state_percent": {"O 2p": 51, "N 2p": 39, "C 2p": 6, "H 1s": 1, "the rest": 3}}, "ground_state": {"method": "r²SCAN+rVV10", "program": "our DFT code", "energy_above_hull_meV_per_atom": 425, "magnetic_order": "none"}, "notes_on_the_results": {"notes": ["What a shell has below the lowest energy that is counted, as in the 2s bands of N, O and F, is left out, so its count can be short. That limit may run through a band here, so the marks and centres of N 2p may depend on it.", "The remaining notes are on the crystal's structure and ground state.", "Its volume ends 6% smaller than in the measured structure from which it began. The calculation leaves out thermal and zero-point expansion."]}, "run_times": {"this_property": ["Our DFT code, r²SCAN+rVV10 single point with density of states (60 atoms, 45 k-points, 360-point k-mesh for the density of states): 72 s on 16 vCPUs (AMD EPYC)."]}}